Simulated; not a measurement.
{"formula": "KNaMg2Sb2", "space_group": "P4mm", "property": "band gap", "method": {"name": "HSE06, without phonons or spin–orbit coupling, but for the values that name the coupling", "program": "dft", "known_error": "In our tests on 150 semiconductors to which it gave 1 to 4 eV, HSE06 missed the measured gap by 0.3 eV on average, and was up to about 1 eV too narrow in ionic ones."}, "notes": ["The change that spin–orbit coupling makes to the gap is from HSE06 made self-consistent with it.", "In our tests on 16 gaps under 4 eV, HSE06 with the coupling was 0.2 eV narrower than measured on average, and it can be 1 eV narrower in an ionic crystal."], "structure": {"cell": {"a": 4.72, "c": 7.927}, "sites": [["K", "1a", 0, 0, 0], ["Na", "1b", 0.5, 0.5, 0.2912], ["Mg", "2c", 0.5, 0, 0.6414], ["Sb", "1a", 0, 0, 0.4299], ["Sb", "1b", 0.5, 0.5, 0.8536]], "relaxed_in": "r²SCAN+rVV10", "starting_structure": "a calculated one from the Open Quantum Materials Database"}, "values": {"band_gap_eV": 1.64, "gap_type": "indirect, but nearly direct", "valence_top_at": "Γ", "conduction_bottom_at": "M", "least_direct_gap_eV": 1.66, "least_direct_gap_at": "Γ", "band_gap_with_spin_orbit_eV": 1.43, "least_direct_gap_with_spin_orbit_eV": 1.45}, "ground_state": {"method": "r²SCAN+rVV10", "program": "dft", "energy_above_hull_meV_per_atom": 14, "band_gap_eV": 1.52, "band_gap_with_spin_orbit_eV": 1.33, "magnetic_order": "none"}, "run_times": {"this_property": ["HSE06 single point with band energies (6 atoms, 75 k-points, bands at 4 k-points): 13 s on 16 vCPUs (Intel Xeon).", "HSE06 single point (6 atoms, 32 k-points): 6 s on 16 vCPUs (Intel Xeon).", "HSE06+SOC single point (6 atoms, 32 k-points): 31 s on 16 vCPUs (Intel Xeon).", "Together these used 13 vCPU-minutes."]}}